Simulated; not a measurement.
{"formula": "HfNi9Al2", "space_group": "P4/mmm", "property": "electric field gradients and quadrupole couplings", "method": {"name": "r²SCAN", "program": "our DFT code", "known_error": "In our tests on 74 crystals, none a known magnet or with a U, 83 quadrupole couplings lay typically 10% from the measured ones, but small ones can be far off, and in four salts with nearly degenerate d orbitals Fe's Mössbauer splittings were mostly 1.6 to 3 times too large."}, "notes": ["The gradients are for atoms at rest. Vzz is the tensor's principal value of largest size. A coupling is the size of eQVzz/h, for the isotope's tabulated quadrupole moment Q (Stone, IAEA, INDC(NDS)-0833, 2021). A site's number counts its element's sites in the structure's order.", "Spin–orbit coupling is left out, which can move the gradients at and beside Hf. In our tests it moved some heavy elements' by next to nothing, and Bi's in Bi₂Se₃ by over half.", "The gradient at Ni1, Ni2, Ni3 and Ni4 is less sure than the known error says. In our repeats of gradients over 0.3 × 10²¹ V/m² that passed our other checks, our DFT code's and VASP's sizes differed by over a quarter at 17 of 48 sites of Ni and 12 of 44 of Ir, against 4% of all others.", "The gradients are those of the magnetic state, whose order, uneven filling of the orbitals or slight distortion can give a site a gradient or an asymmetry that the structure's symmetry forbids. Where it makes a site's atoms differ, the largest is given. An NQR line leaves out the hyperfine field of that order, which would split it.", "The remaining notes are on the crystal's structure and ground state.", "r²SCAN can give a metal moments that are too large, or that the real one lacks, and can choose the wrong order."], "caution": "Some of these results are doubtful; see the notes after them.", "structure": {"cell": {"a": 3.604, "c": 10.624}, "sites": [["Hf", "1a", 0, 0, 0], ["Ni", "1c", 0.5, 0.5, 0], ["Ni", "2e", 0, 0.5, 0.5], ["Ni", "2h", 0.5, 0.5, 0.339], ["Ni", "4i", 0, 0.5, 0.1783], ["Al", "2g", 0, 0, 0.3395]], "relaxed_in": "r²SCAN", "starting_structure": "a calculated one from the Alexandria database"}, "values": {"sites": {"Hf": {"Vzz_1e21_V_per_m2": 1.75, "asymmetry": 0.0, "isotope": "177Hf", "quadrupole_coupling_size_MHz": 142, "highest_NQR_line_MHz": 30.5}, "Ni1": {"Vzz_1e21_V_per_m2": -4.83, "asymmetry": 0.0, "isotope": "61Ni", "quadrupole_coupling_size_MHz": 18.9, "highest_NQR_line_MHz": 9.46}, "Ni2": {"Vzz_1e21_V_per_m2": -1.94, "asymmetry": 0.37, "isotope": "61Ni", "quadrupole_coupling_size_MHz": 7.61, "highest_NQR_line_MHz": 3.89}, "Ni3": {"Vzz_1e21_V_per_m2": -0.85, "asymmetry": 0.0, "isotope": "61Ni", "quadrupole_coupling_size_MHz": 3.32, "highest_NQR_line_MHz": 1.66}, "Ni4": {"Vzz_1e21_V_per_m2": -2.02, "asymmetry": 0.12, "isotope": "61Ni", "quadrupole_coupling_size_MHz": 7.9, "highest_NQR_line_MHz": 3.96}, "Al": {"Vzz_1e21_V_per_m2": -0.05, "asymmetry": 0.0, "Vzz_axis": "along c", "isotope": "27Al", "quadrupole_coupling_size_MHz": 0.17, "highest_NQR_line_MHz": 0.051}}}, "ground_state": {"method": "r²SCAN", "program": "our DFT code", "energy_above_hull_meV_per_atom": 8, "magnetic_order": "ferromagnetic", "kind_of_order_is_decided_in_this_method": false}, "notes_on_the_results": {"notes": ["By Löwdin's projections, Al's p orbital along the axis of Vzz holds 0.85 electrons, and the two across it 0.85 each on average. These counts move charge from anions to cations, so they compare only between sites with like neighbours, and to about 0.03 electron. In our tests an imbalance of under 0.2 electron followed the gradient poorly.", "At Hf, Ni1, Ni2, Ni3 and Ni4, a coarser mesh of k-points may change the gradient by up to a quarter, or by 0.04 × 10²¹ V/m² where it is small.", "The remaining notes are on the crystal's structure and ground state.", "The magnetic order is undecided, since the lowest states are too close to rank with confidence."]}, "run_times": {"this_property": ["Our DFT code, r²SCAN single point with electric field gradients, 2 runs (12 atoms, spin-polarised): 34 s (600 k-points) and 65 s (1,296 k-points) on 16 vCPUs (AMD EPYC).", "Our DFT code, r²SCAN single point (12 atoms, 784 k-points, spin-polarised): 53 s on 16 vCPUs (AMD EPYC).", "Together these used 41 vCPU-minutes."]}}